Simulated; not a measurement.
{"formula": "RbBa2P5O15", "space_group": "Pc", "property": "the band gap in LAK, TASK, mTASK or HLE17, semilocal stand-ins for a hybrid", "method": {"name": "a meta-GGA made for gaps, starting from the crystal as relaxed in r²SCAN", "program": "VASP 6.6.1", "settings": {"functional": "LAK"}, "run_in": "LAK", "in_general": "Each meta-GGA is self-consistent on the ground state's structure and magnetic order, without spin–orbit coupling. Against measured gaps, our mean signed errors for s–p semiconductors and for insulators over 4.5 eV were: TASK +0.1 and −0.5 eV, mTASK +0.4 and +0.5, LAK −0.2 and −2.4, HLE17 −0.3 and −1.7, and r²SCAN −0.6 and −2.5. All were low for oxides with empty d shells, and TASK averaged −0.7 in oxides and fluorides. VASP gives the levels, and our own scripts find the band edges. Any check in GPAW calls Libxc through a wrapper of our own for LAK and HLE17, and makes some of its PAW files afresh."}, "structure": {"cell": {"a": 8.716, "b": 7.334, "c": 13.935, "beta": 128.48}, "sites": [["Rb", "2a", 0, 0.1412, 0.0004], ["Ba", "2a", 0.1829, 0.3402, 0.3788], ["Ba", "2a", 0.5922, 0.3707, 0.2904], ["P", "2a", 0.0921, 0.3933, 0.6082], ["P", "2a", 0.3924, 0.158, 0.985], ["P", "2a", 0.4161, 0.152, 0.7836], ["P", "2a", 0.7601, 0.3456, 0.6195], ["P", "2a", 0.8058, 0.0494, 0.1866], ["O", "2a", 0.1987, 0.455, 0.1986], ["O", "2a", 0.2353, 0.2242, 0.646], ["O", "2a", 0.2953, 0.013, 0.4789], ["O", "2a", 0.3289, 0.2117, 0.8533], ["O", "2a", 0.361, 0.3239, 0.0338], ["O", "2a", 0.4242, 0.049, 0.2773], ["O", "2a", 0.5777, 0.3591, 0.4899], ["O", "2a", 0.5896, 0.2674, 0.8291], ["O", "2a", 0.621, 0.1231, 0.0555], ["O", "2a", 0.7587, 0.1634, 0.6816], ["O", "2a", 0.8112, 0.1244, 0.2882], ["O", "2a", 0.8167, 0.4961, 0.7075], ["O", "2a", 0.9364, 0.2987, 0.616], ["O", "2a", 0.979, 0.0825, 0.1922], ["O", "2a", 0.9947, 0.435, 0.4769]], "relaxed_in": "r²SCAN", "starting_structure": "a measured one from the Crystallography Open Database"}, "values": {"band_gap_in_LAK_in_eV": 5.82, "excess_of_the_least_direct_gap_over_the_band_gap_in_LAK_in_eV": 0.04}, "notes_on_the_results": {"notes": ["Band gap in LAK, by VASP, on the structure that r²SCAN gave: 5.82 eV, indirect, from the zone-boundary point k = (0.5, 0.5, 0) to Γ. The least direct gap is 5.85 eV, at Γ. Here k is in the reciprocal axes of the conventional cell.", "Band gap in r²SCAN itself, by our DFT code in the ground state: 6.00 eV, indirect, from the zone-boundary point k = (0.5, 0.5, 0) to Γ."]}, "run_times": {"this_calculation": ["VASP, LAK ground state and band-edge search (46 atoms, 18 k-points): 45 min on 16 vCPUs (AMD EPYC)."]}}